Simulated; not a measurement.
{"formula": "CsNiPO4·6H2O", "space_group": "F-43m", "property": "lattice thermal conductivity", "of": {"temperature_K": 300}, "method": {"name": "harmonic phonons by finite displacements in r²SCAN+U", "program": "Our DFT code for the forces and phonopy 4.13 for the interpolation, with our own scripts for the force constants and sums", "known_error": "In our tests of r²SCAN, 11 of 136 crystals with a measured structure had an imaginary mode, and in 7 crystals whose lowest mode was at 20i to 73i cm⁻¹, VASP's lay within 9 cm⁻¹ of it."}, "notes": ["The remaining notes are on the crystal's structure and ground state.", "In our tests on oxides of divalent Mn or Ni, the gap in r²SCAN with a U was mostly too narrow, by up to 1.8 eV.", "r²SCAN+U can choose the wrong magnetic order, or give one to a crystal that really has none."], "caution": "The crystal's structure or ground state is in some doubt; see the notes after the results.", "values": {"conductivity_W_per_m_K": null}, "structure": {"cell": {"a": 9.995}, "sites": [["Cs", "4a", 0, 0, 0], ["Ni", "4c", 0.25, 0.25, 0.25], ["H", "48h", 0.1917, 0.1917, 0.5103], ["P", "4b", 0.5, 0.5, 0.5], ["O", "16e", 0.5893, 0.5893, 0.5893], ["O", "24g", 0.0446, 0.25, 0.25]], "relaxed_in": "r²SCAN+U (U = 2.4 eV on Ni)", "starting_structure": "a calculated one from the Materials Cloud three-dimensional crystals database, as copied in the data set Massive Atomic Diversity"}, "ground_state": {"method": "r²SCAN+U", "program": "our DFT code", "energy_above_hull_meV_per_atom": 0, "magnetic_order": "ferromagnetic", "kind_of_order_is_decided_in_this_method": false}, "notes_on_the_results": {"notes": ["No conductivity was calculated, since the Boltzmann equation needs every phonon to be real.", "There are imaginary modes at 3 of the 3 wavevectors that were calculated. The lowest calculated mode is 103i cm⁻¹ at L. It has 99% of its kinetic energy on O, and moves the atoms mostly across the wavevector. O moves furthest. So the crystal would distort at 0 K, unless zero-point motion prevents it. Heat can make such a structure stable, which harmonic phonons can't show.", "The remaining notes are on the crystal's structure and ground state.", "The magnetic order is undecided, since the lowest states are too close to rank with confidence. The spins lie 7.1 Å or more apart and hardly couple, so they would be paramagnetic at all but the lowest temperatures.", "The gap depends on the order: in r²SCAN+U and on the same k-points, another state, with opposed spins and no net moment, has a gap that is 0.05 eV wider."]}, "run_times": {"this_property": ["Our DFT code, r²SCAN+U single point (25 atoms, 4×4×4 k-mesh, spin-polarised): 21 s on 4 vCPUs (AMD EPYC).", "Our DFT code, r²SCAN+U single point, 38 runs (spin-polarised): from 14 s (25 atoms, 4×4×4 k-mesh) to 32 s (50 atoms, 32 k-points) on 16 vCPUs (AMD EPYC), summing to 16 min.", "Our DFT code, PBEsol+U single point (25 atoms, 4×4×4 k-mesh, spin-polarised): 12 s on 4 vCPUs (AMD EPYC).", "Our DFT code, PBEsol+U relaxation, 2 runs (25 atoms, spin-polarised): 11 s (4×4×4 k-mesh, 7 steps) and 11 s (6×6×6 k-mesh, 2 steps) on 16 vCPUs (AMD EPYC).", "Our DFT code, PBEsol+U single point with band energies, 2 runs (25 atoms, 6×6×6 k-mesh, spin-polarised): 8 s (bands at 21 k-points) and 10 s (bands at 16 k-points) on 16 vCPUs (AMD EPYC).", "Our DFT code, PBEsol+U DFPT permittivity and Born charges with their ground state (25 atoms, 4×4×4 k-mesh, further k-points of its own for the field's response, spin-polarised): 16 s on 16 vCPUs (AMD EPYC).", "phonopy, phonon spectrum and thermal properties from given force constants (25 atoms): 4 s on 4 vCPUs (AMD EPYC).", "phonopy, phonon density of states from given force constants (25 atoms): 3 s on 4 vCPUs (AMD EPYC).", "Together these used 4.5 vCPU-hours."]}}